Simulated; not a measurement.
{"formula": "Ag3SI", "space_group": "R3", "property": "piezoelectric response", "method": {"name": "r²SCAN, from the Berry phases and stresses of strained cells, the Born charges and the vibrations at Γ, at 0 K", "program": "dft", "known_error": "In our tests of r²SCAN on three crystals like wurtzite, d₃₃ was 2 to 20% from the measured one, and a soft crystal's coefficients, or those whose electrons' and atoms' parts largely cancel, can be much further off."}, "notes": ["The coefficients are the independent ones of one domain, in Voigt's notation, with x along a and y in the plane of a and b. e is for a held strain, and d for a free crystal. Both change sign in the inverted crystal.", "The values leave out spin–orbit coupling.", "The remaining notes are on the crystal's structure and ground state.", "A real form can lie above another if it is made at high pressure or temperature. DFT can also misrank two forms, as r²SCAN puts rutile above anatase, and hcp Co above bcc.", "r²SCAN puts Cu's and Ag's filled d levels too high, so such a compound's gap is typically 0.6 to 1.1 eV too narrow, and can close.", "With spin–orbit coupling a gap in r²SCAN is usually too narrow, so it needn't be nearer the real one than the gap without."], "caution": "The crystal's structure or ground state is in some doubt; see the notes after the results.", "structure": {"cell": {"a": 6.919, "c": 8.551}, "sites": [["Ag", "9b", 0.0536, 0.4614, 0], ["S", "3a", 0, 0, 0.5562], ["I", "3a", 0, 0, 0.0146]], "relaxed_in": "r²SCAN", "starting_structure": "a measured one from the Crystallography Open Database"}, "values": {"largest_longitudinal_e_C_per_m2": 0.3, "largest_longitudinal_d_pC_per_N": 11.4, "largest_shear_d_pC_per_N": 22.7, "size_of_hydrostatic_d_pC_per_N": 4.0, "largest_longitudinal_g_mV_m_per_N": 87.0, "largest_thickness_coupling_k2_percent": 1.2, "largest_shear_thickness_coupling_k2_percent": 3.3, "largest_clamped_film_e31f_C_per_m2": 0.44, "largest_harvesting_figure_GPa": 1.5, "e_C_per_m2": {"e11": -0.14, "e14": 0.12, "e15": -0.14, "e22": 0.14, "e31": 0.09, "e33": 0.3}, "d_pC_per_N": {"d11": -5.8, "d14": 14.7, "d15": -15.6, "d22": 5.2, "d31": -1.5, "d33": 7.1}, "elastic_constants_GPa": {"C11": 68.6, "C12": 43.6, "C13": 36.6, "C33": 58.9, "C44": 8.5, "C14": 0.6, "C15": 0.0}}, "ground_state": {"method": "r²SCAN", "program": "dft", "energy_above_hull_meV_per_atom": 31, "magnetic_order": "none"}, "notes_on_the_results": {"notes": ["The longitudinal e is largest in size along c, at +0.30 C/m². Of that, +0.14 comes from the electrons with the atoms held, and +0.16 from the atoms' shifts, to which the vibration at 247 cm⁻¹ (79% S and 20% Ag, by kinetic energy) gives +0.29.", "A plate's most nearly longitudinal thickness vibration has a coupling k² of up to 1.2%, with the plate's normal along c. Along it, the static permittivity with the cell held is 15.0, and the stiffness against stretching is 59 GPa. A shear thickness vibration's k² is up to 3.3%, with the normal along (x, y, z) = (0.67, 0.70, 0.25). Its motion is along (x, y, z) = (−0.69, 0.71, −0.17), with an e of 0.23 C/m² in size and a stiffness at zero field of 12.1 GPa. The static permittivity along that normal is 14.0.", "In a film that its substrate holds in the plane, the transverse coefficient e₃₁,f, which is the charge on its faces for a stretch in the plane, is up to 0.44 C/m² in size, with the film's normal along (x, y, z) = (0.93, 0.20, 0.32). With that normal, e₃₁,f is +0.44 C/m² for a stretch along (x, y, z) = (−0.36, 0.73, 0.58), against +0.19 for one across that. Of the +0.44, −0.15 comes from the electrons with the atoms held, and +0.59 from the atoms' shifts, to which the vibration at 79 cm⁻¹ (67% I and 33% Ag, by kinetic energy) gives +0.40. The harvesting figure e₃₁,f²/ε is up to 1.5 GPa, with the normal along (x, y, z) = (0.93, 0.20, 0.32), where the film's relative permittivity is 14.1.", "In size, the largest longitudinal d is 11.4 pC/N, along (x, y, z) = (0.91, 0.22, 0.36). The largest voltage coefficient g of a plate with electrodes on its faces, which is d over the free crystal's permittivity, both along its normal, is 87.0 mV m/N, along (x, y, z) = (0.91, 0.22, 0.35). The largest shear coefficient of any cut is 22.7 pC/N in size, with the field along (x, y, z) = (0.70, 0.70, 0.12), and the shear in a plane that contains the field. The hydrostatic coefficient, which is the polarisation that an equal pressure on all sides gives, is 4.0 pC/N in size. For a field along the polar axis, in whichever sense gives the larger result, the least of the three principal strain coefficients is −1.5 pC/N.", "The remaining notes are on the crystal's structure and ground state.", "Another structure of this formula, one from the Materials Project in space group P2_1, lies 10 meV per atom below the crystal."]}, "run_times": {"this_property": ["r²SCAN DFPT Γ-point phonons, permittivity and Born charges with their ground state (5 atoms, 196 k-points, further k-points of its own for the field's response): 34 s on 16 vCPUs (AMD EPYC).", "r²SCAN single point with Berry-phase polarisation, 5 runs (5 atoms, 7×7×7 k-mesh): 14 to 39 s each on 4 vCPUs (AMD EPYC), summing to 2.7 min.", "Together these used 20 vCPU-minutes."]}}